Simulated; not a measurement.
{"formula": "CaRhTeO6", "space_group": "P-31c", "property": "refractive index and optical absorption", "method": {"name": "r²SCAN by independent particles, moved to HSE06's gap, without excitons, local fields, phonons or spin–orbit coupling", "program": "dft", "known_error": "We have no test on magnets, and in our tests on 54 other crystals with direct gaps over 1.2 eV, it missed the refractive index measured below the gap by 3% on average."}, "notes": ["Spin–orbit coupling, which is left out, may change the gap and this spectrum.", "The onsets share the error of HSE06's gap. In our one test on a magnet of a 4d or 5d metal HSE06's gap was about 2 eV wider than the measured one, and in 44 magnetic insulators of 3d metals it missed by 0.7 eV on average.", "Coordinates of k are in the reciprocal axes of the conventional cell.", "The remaining notes are on the crystal's structure and ground state.", "The magnetic orders were compared without spin–orbit coupling, which is strong on Rh, and can change which is lowest.", "r²SCAN can choose the wrong magnetic order, or give one to a crystal that really has none."], "caution": "Some of these results are doubtful; see the notes after them.", "values": {"refractive_index_at_long_wavelengths": 2.26, "electronic_permittivity": 5.09, "refractive_index_at_589_nm": 2.31, "refractive_index_at_589_nm_by_polarisation": {"across c": 2.58, "along c": 1.76}, "birefringence_at_long_wavelengths": 0.423, "birefringence_at_589_nm": 1.97, "abbe_number": null, "onset_of_direct_absorption_at_1_per_μm_eV": 1.85, "onset_above_band_gap_eV": 0.15, "onset_of_direct_absorption_at_10_per_μm_eV": 1.91, "direct_absorption_at_589_nm_per_μm": 29, "efficiency_of_an_ideal_solar_cell_0.5_μm_thick_by_direct_absorption_percent": 18.5}, "structure": {"cell": {"a": 5.178, "c": 10.044}, "sites": [["Ca", "2b", 0, 0, 0], ["Rh", "2c", "1/3", "2/3", 0.25], ["Te", "2d", "2/3", "1/3", 0.25], ["O", "12i", 0.0073, 0.3696, 0.6433]], "relaxed_in": "r²SCAN", "starting_structure": "a calculated one from the Alexandria database"}, "ground_state": {"method": "r²SCAN", "program": "dft", "energy_above_hull_meV_per_atom": 16, "magnetic_order": "ferromagnetic", "kind_of_order_is_decided_in_this_method": false}, "notes_on_the_results": {"notes": ["Every transition is moved up by 1.48 eV, which makes the least direct gap 1.85 eV, as in HSE06. The band gap in HSE06 is 1.69 eV, and without phonons nothing is absorbed between the two.", "The transition across r²SCAN's least direct gap, at a point near k = (0.53, −0.27, 0.33), is weak: its Kane energy 2|p|²/m is 0.03 eV, as a mean over polarisations (0.04 across c and 0.00 along c). No transition at that point up to 3.0 eV higher has a mean Kane energy of 1 eV. But absorption is strong just above that gap, so the transition across the least direct gap doesn't describe the edge.", "The polarisations' onsets lie close together: their spread, from where one reaches 1 per μm to where all do, is 0.01 eV.", "Up to 9 eV, the mean ε₂, smoothed by 0.1 eV, has peaks of 5.4 at 2.1 eV, 1.5 at 3.5 eV, 1.8 at 4.9 eV and 6.4 at 7.0 eV.", "Light of 589 nm lies above the direct gap, so the index there is the real part of a complex one, which we haven't tested and which can change fast with the wavelength. The mean index doesn't rise from 656 nm to 486, where it is 3.19 and 1.34, so it has no Abbe number.", "Sunlight (AM1.5G) offers 22.6 mA/cm² above the band gap of 1.69 eV, of which a film 500 nm thick on a mirror, with no reflection at its front, absorbs 14.5 by direct transitions. With only the radiative loss of a perfect absorber with that gap, a film's efficiency would be 18.5%. That is as uncertain as the absorption near the edge.", "The shift exceeds the gap that it corrects, so the strength of the absorption near the edge is uncertain. Where that absorption is strong, the index is uncertain too, even at long wavelengths. In a magnet one shift for all transitions is crude, and those within an ion's own shell, which colour many such crystals, are missing. Its magnetic order, with its orbitals, has less symmetry than the given structure, and so adds to any difference between polarisations. Domains, or warmth, would average that part out. If p, d or f levels of Te form a band edge, spin–orbit coupling mixes them, which can brighten a weak or forbidden transition, though not one that parity forbids.", "The order of its spins splits polarisations that the given structure makes alike, so the spread of the onsets is unsure, and the birefringence may owe something to that order.", "HSE06 can hold up moments and open a false gap in a compound of a 4d or 5d metal that is really a metal, as many ruthenates and molybdates are.", "The remaining notes are on the crystal's structure and ground state.", "The magnetic order is undecided, since the lowest states are too close to rank with confidence.", "The gap depends on the order: in r²SCAN and on the same k-points, another state, with opposed spins and no net moment, has a gap that is 0.12 eV wider.", "A distortion to a lower symmetry strains the crystal by up to 1.3% and shifts atoms by up to 0.05 Å, which is averaged out in the structure that is given.", "Without a U, the gap in r²SCAN of a compound with moments on an open d shell can be several times too narrow."]}, "run_times": {"this_property": ["HSE06 single point with band energies (18 atoms, 30 k-points, bands at 7 k-points, spin-polarised): 51 s on 16 vCPUs (AMD EPYC).", "r²SCAN single point with independent-particle optics (18 atoms, 180 k-points, 152 bands, k·p interpolation between the k-points, spin-polarised): 58 s on 16 vCPUs (AMD EPYC).", "r²SCAN single point with independent-particle optics (18 atoms, 180 k-points, 1 k-point for the optics, 41 empty bands, spin-polarised): 36 s on 16 vCPUs (AMD EPYC).", "Together these used 39 vCPU-minutes."]}}